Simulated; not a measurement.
{"formula": "Ti3NbPd", "space_group": "C2/m", "property": "plasma frequency and Fermi velocity", "method": {"name": "r²SCAN", "program": "The DFT code and BoltzTraP2 26.3.1", "known_error": "In our tests on 28 metals, its plasma frequencies missed the measured ones by 13% in the median and were mostly too high, most of all in the magnets Fe and FeSn, at 1.7 and 2.6 times the measured."}, "notes": ["BoltzTraP2 interpolated the bands from 2576 irreducible k-points. The sums over the Fermi surface are at 300 K, without spin–orbit coupling. The plasma frequency is Drude's, unscreened. All electrons are taken to have one mean free path λ, which isn't calculated. Correlations that make electrons heavier are left out."], "structure": {"cell": {"a": 9.956, "b": 3.298, "c": 10.111, "beta": 91.47}, "sites": [["Ti", "4i", 0.0347, 0, 0.3485], ["Ti", "4i", 0.2592, 0, 0.7581], ["Ti", "4i", 0.4463, 0, 0.1405], ["Nb", "4i", 0.3393, 0, 0.4472], ["Pd", "4i", 0.143, 0, 0.0549]], "relaxed_in": "r²SCAN", "starting_structure": "a calculated one from the Alexandria database"}, "values": {"plasma_frequency_eV": 3.31, "rms_fermi_velocity_1e5_m_per_s": 2.47, "resistivity_times_mean_free_path_1e-16_ohm_m2": 11.9, "lowest_plasma_frequency_eV": 2.22, "highest_plasma_frequency_eV": 4.43, "resistivity_times_mean_free_path_along_best_axis_1e-16_ohm_m2": 6.89, "resistivity_times_mean_free_path_along_worst_axis_1e-16_ohm_m2": 23.0}, "ground_state": {"method": "r²SCAN", "program": "dft", "energy_above_hull_meV_per_atom": 68, "magnetic_order": "none"}, "notes_on_the_results": {"notes": ["The plasma frequency is 4.43 eV along b, 2.88 at 5° from [101] and 2.22 at 4° from [10−1], with a root mean square of 3.31. On their own k-mesh, these sums have 1.13 states per eV and atom at the Fermi level.", "The resistivity times λ is 6.89 × 10⁻¹⁶ Ω m² along b, 15.5 at 8° from [101] and 23.0 at 7° from [10−1], with a harmonic mean of 11.9."]}, "run_times": {"this_property": ["r²SCAN single point with band energies, 8 runs (10 atoms, 288 k-points): from 16 s (bands at 128 k-points) to 34 s (bands at 1,288 k-points) on 16 vCPUs (AMD EPYC), summing to 2.8 min.", "BoltzTraP2, band interpolation and Boltzmann transport, 4 runs (10 atoms, 10 bands): from 4 s (128 irreducible k-points) to 36 s (2,576 irreducible k-points) on 4 vCPUs (AMD EPYC), summing to 50 s.", "Together these used 48 vCPU-minutes."]}}